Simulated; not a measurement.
{"formula": "NaCoCrSe3", "space_group": "P2_1/m", "property": "relaxed structure and formation energy", "method": {"name": "r²SCAN", "program": "dft", "known_error": "On magnetic metals in our tests, it missed measured formation enthalpies by 0.08 eV per atom and volumes by 2% on average. Its competing phases and elements may have used any of our builds. Put on one zero, their energies agreed within 0.13 meV per atom in nine of ten, but about one magnetic run in fifty ended in another state."}, "notes": ["A learned potential took the relaxation's first steps, and DFT finished it. No distortion of lower symmetry was looked for, except any that an order of spins or orbitals brings, so the crystal may be unstable against one.", "The hull is built from a list of measured and predicted phases of these elements, in the same method. Most of those were relaxed by a learned potential and then loosely by DFT, which in a few left the potential's cell as it was.", "In our tests the cohesive energies of 22 transition metals missed by 0.4 eV per atom on average, and a compound carries its elements' errors in proportion.", "The states at the Fermi level are averaged over about 0.1 eV.", "A label such as Se1 counts that element's sites, in the structure's order.", "Our list of phases has no other structure of this formula, so none was compared.", "Without a U, r²SCAN can turn an insulating sulfide or selenide with moments into a metal, as r²SCAN did GaV₄S₈ in our tests, though most such metals had no gap in HSE06 either.", "r²SCAN can give a metal moments that are too large, or that the real one lacks, and can choose the wrong order."], "caution": "Some of these results are doubtful; see the notes after them.", "values": {"formation_energy_eV_per_atom": -0.79, "energy_above_hull_meV_per_atom": 49, "cohesive_energy_eV_per_atom": 3.6, "band_gap_eV": 0.0, "states_at_fermi_level_per_eV_per_atom": 0.22, "unenhanced_sommerfeld_coefficient_mJ_per_K2_per_mol_of_atoms": 0.53, "density_g_per_cm3": 4.92, "volume_Å3_per_atom": 20.85, "magnetic_order": "ferrimagnetic", "kind_of_order_is_decided_in_this_method": false, "net_moment_μB_per_formula_unit": 0.08, "dimensions_of_bonding": 3, "is_polar": false, "nearest_neighbours_Å": {"Co–Se": 2.36, "Cr–Se": 2.54, "Na–Se": 2.98}, "neighbours": {"Na": "7 Se at 2.98 to 3.24 Å", "Co": "4 Se (1 at 2.36, 2 at 2.42 and 1 at 2.47 Å) and 2 Co at 2.48 Å [CoSe₄ tetrahedron, angles 99 to 119°]", "Cr": "6 Se (3 at 2.54, 2 at 2.57 and 1 at 2.60 Å) [CrSe₆ octahedron, angles 85 to 97°]", "Se1": "1 Co at 2.36 Å, 2 Cr at 2.57 Å and 3 Na (2 at 3.05 and 1 at 3.24 Å)", "Se2": "3 Cr at 2.54 Å and 2 Na at 2.98 Å", "Se3": "3 Co (2 at 2.42 and 1 at 2.47 Å), 1 Cr at 2.60 Å and 2 Na at 3.19 Å"}, "shortest_distances_of_other_pairs_Å": {"Co–Cr": 3.13, "Na–Co": 3.61, "Na–Na": 3.69, "Cr–Cr": 3.69, "Na–Cr": 3.98}, "lowest_mixture_of_other_formulas": [{"formula": "NaCrSe2", "space_group": "R-3m", "share_of_atoms": 0.667, "formation_energy_eV_per_atom": -1.105, "structure_is_from": "the Materials Project"}, {"formula": "CoSe", "space_group": "F-43m", "share_of_atoms": 0.333, "formation_energy_eV_per_atom": -0.304, "structure_is_by_analogy": true}], "energy_above_that_mixture_meV_per_atom": 49}, "structure": {"cell": {"a": 7.974, "b": 3.694, "c": 8.95, "beta": 108.34}, "sites": [["Na", "2e", 0.2109, 0.25, 0.2398], ["Co", "2e", 0.0755, 0.25, 0.5883], ["Cr", "2e", 0.6728, 0.25, 0.1566], ["Se", "2e", 0.1098, 0.25, 0.86], ["Se", "2e", 0.5498, 0.25, 0.8584], ["Se", "2e", 0.7521, 0.25, 0.461]], "relaxed_in": "r²SCAN", "before_relaxation": {"source": "a calculated one from the Alexandria database", "space_group": "P2_1/m", "cell": {"a": 7.896, "b": 3.65, "c": 9.1, "beta": 110.39}, "sites": [["Na", "2e", 0.2257, 0.25, 0.2539], ["Co", "2e", 0.0796, 0.25, 0.5983], ["Cr", "2e", 0.6862, 0.25, 0.1641], ["Se", "2e", 0.1052, 0.25, 0.8614], ["Se", "2e", 0.5465, 0.25, 0.8629], ["Se", "2e", 0.7597, 0.25, 0.4563]]}}, "notes_on_the_results": {"notes": ["Another order lies about as low in the rougher runs, and the net moment is small, so the kind of order isn't decided.", "Through its 7 Se, Na shares faces with 2 Na, edges with 2 Na, 3 Co and 4 Cr, and corners with 3 Co and 6 Cr. Through its 4 Se, Co shares edges with 3 Na, 2 Co and 2 Cr, and corners with 3 Na, 2 Co (Co–Se–Co 99°) and 1 Cr. Through its 6 Se, Cr shares edges with 4 Na, 2 Co and 4 Cr, and corners with 6 Na and 1 Co.", "The formation energy is relative to bcc Na, ferromagnetic fcc Co (lower in r²SCAN than its usual form), antiferromagnetic bcc Cr and trigonal Se.", "It has no gap, as the valence and conduction bands overlap, by at least 0.35 eV."]}, "run_times": {"relaxation_and_ground_state": ["The learned potential PET-OMat, first guess at the structure, which DFT may not use (12 atoms): 8 s on 4 vCPUs (Intel Xeon).", "r²SCAN single point, 2 runs (12 atoms): 19 s (180 k-points, light settings) and 28 s (40 k-points, spin-polarised) on 4 vCPUs.", "r²SCAN single point, 43 runs (spin-polarised): from 12 s (12 atoms, 180 k-points, light settings) to 2.2 min (24 atoms, 90 k-points, light settings) on 16 vCPUs, summing to 30 min.", "r²SCAN relaxation, 5 runs (spin-polarised): from 28 s (12 atoms, 150 k-points, 6 steps) to 1.8 min (12 atoms, 168 k-points, 11 steps) on 16 vCPUs (Intel Xeon), summing to 6.1 min.", "r²SCAN relaxation (12 atoms, 150 k-points, spin-polarised, 3 steps): 2.9 min on 16 vCPUs (Intel Xeon).", "r²SCAN single point with band energies, 4 runs (12 atoms, 336 k-points, spin-polarised): from 17 s (bands at 5 k-points) to 78 s (bands at 261 k-points) on 16 vCPUs, summing to 3.2 min.", "Together these used 11 vCPU-hours."]}}